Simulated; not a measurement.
{"material": "amorphous SiO₂/largely crystalline HfO₂ with an oxide layer of 75% In and 25% Sr", "family": "dipole layers between amorphous silica and largely crystalline hafnia", "design": {"dopant": "In", "codopant": "Sr", "share": 25}, "added_cations_1e14_per_cm2": {"In": 5.44, "Sr": 1.81}, "method": "Learned potentials made this structure. NEP89 quenched the two films, and PET-MAD relaxed them, and then, with every mass set to 25 u, melted the middle of the stack at 5000 K, held it at 3200 K for 4.5 ps, cooled it to 1400 K in 9 ps and then to 100 K, and relaxed it. r²SCAN at 500 eV (PAW, Γ point, dipole correction) then relaxed it for up to 12 steps, towards 0.12 eV/Å. Atoms tagged 0 stayed where the potentials put them, and those tagged 2 moved as one body. The undoped stacks' and crystalline oxides' values were calculated beforehand in the DFT code, with the same PAW files. A threshold shift is the vacuum step of a blank, which is the same stack with a layer of HfO₂, less this stack's.", "check_against_measurements": "This method missed its check: for six elements, differences between mean shifts were 0.32 V off, where 0.25 was allowed and predicting no change gives 0.44. That supports a large change's direction, and not its size. The other quantities are unchecked. No measured shift was compared for In. Measured with Sr alone, in other stacks: the most negative of five caps of unknown dose (Kirsch et al., Applied Physics Letters, 2008), whose shifts were 0.25 to 0.6 V in size (Sivasubramani et al., VLSI Symposium 2007).", "limits": "There is no silicon channel, gate metal or fixed charge, and the layer was put at the interface by hand. The potentials have no explicit long-range electrostatics. PET-MAD's energies favour large dipoles more than r²SCAN's do, so it probably exaggerates differences between layers. The slab's free faces can set its gap. The melt's height is fixed by an assumed volume for each oxide, which the added thickness mostly repeats.", "note": "This is one small glass. Its step scatters from glass to glass by 0.6 to 1.2 V, depending on the layer, so only the mean of many is a prediction. A state's shares are as the DFT code divides it among the atoms, and another division would give other shares.", "zero_of_the_shifts": "The blank only adds HfO₂ to HfO₂, which should shift nothing, yet its vacuum step lies 0.26 ± 0.05 V from that of the stack with no layer, for an unknown cause. So the zero of these shifts is unsure by about that much, and those from the blank were mostly more negative than the measured ones.", "threshold_shift_of_all_cells_V": {"mean": -0.549, "standard_error": 0.076, "cells": 127, "mean_from_the_stack_with_no_layer": -0.278}, "r2SCAN": {"vacuum_step_hafnia_less_silica_eV": -0.155, "slab_gap_eV": 2.953, "highest_filled_state_shares": {"O": 0.94, "Si": 0.0, "Hf": 0.05, "Sr": 0.0, "In": 0.01}, "lowest_empty_state_shares": {"O": 0.55, "Si": 0.03, "Hf": 0.12, "Sr": 0.01, "In": 0.3}, "threshold_shift_V": -1.234, "largest_force_left_eV_per_angstrom": 1.134, "dopants": {"In": {"effective_coordination_number": 4.73, "oxygen_bond_angstrom": 2.125, "share_of_its_oxygens_on_Si": 0.23, "share_of_its_oxygens_on_Hf": 0.77}, "Sr": {"effective_coordination_number": 5.66, "oxygen_bond_angstrom": 2.53, "share_of_its_oxygens_on_Si": 0.77, "share_of_its_oxygens_on_Hf": 0.23}}, "Si_O_Si_bridges": 44, "oxygens_on_one_Si": 8, "O_O_bonds": 0}, "structure_from_the_learned_potentials": {"cell_angstrom": [10.5, 10.5, 29.0], "elements": "O O O Si O O Si Si O O O O O O Si O O Si Si O O O Si O O Si Si Si Si O O O Si Si O O O O O O O O O Si O Si O O O O O O Si Si Si O Si O Si O Si O O Si O Si Si O O O O O O O Hf O O O Hf O O O Hf O O O O Hf Hf Hf O Hf Hf Hf O Hf Hf O Hf O Hf Hf O O O Hf Hf O O O O O Hf O O O Hf O O O Hf Hf O Hf O Hf Hf O O O O O O O O O Hf O O O O O O O Sr In In O O O O O In O O In In O In Sr O O O", "tags": "0010101110110011100001100000111101010111100011001100110001111111000011002121222112111212221121211121112122122111121222122221211111122211222212121111111111111111111", "positions_angstrom": [[1.993, 1.491, 8.834], [4.124, 2.274, 7.437], [1.431, 9.356, 12.174], [9.264, 4.665, 5.912], [8.808, 9.137, 10.091], [5.684, 2.677, 5.405], [4.709, 9.68, 9.475], [2.498, 2.84, 12.558], [8.057, 1.114, 10.147], [8.797, 4.752, 7.467], [4.744, 7.496, 12.325], [0.986, 5.684, 9.562], [2.145, 7.383, 7.897], [10.11, 0.345, 8.589], [5.335, 4.178, 9.839], [9.764, 7.648, 12.031], [3.829, 3.649, 9.452], [0.971, 0.713, 7.826], [4.201, 2.12, 5.831], [4.209, 0.537, 5.469], [8.827, 8.846, 5.922], [3.895, 3.111, 13.171], [8.635, 10.443, 9.164], [0.707, 1.694, 6.543], [6.186, 9.282, 5.902], [2.077, 8.446, 6.664], [9.853, 7.606, 6.232], [4.667, 9.713, 6.29], [2.803, 10.248, 11.789], [1.692, 6.604, 11.884], [6.043, 2.933, 10.647], [6.404, 4.563, 8.681], [0.854, 7.152, 8.861], [8.821, 4.083, 11.562], [7.365, 2.613, 7.536], [3.54, 7.74, 14.661], [4.688, 10.034, 7.878], [3.29, 9.851, 10.293], [10.219, 4.955, 11.743], [0.82, 8.253, 10.02], [2.304, 1.293, 11.86], [10.065, 7.369, 7.858], [2.804, 2.816, 5.258], [7.881, 3.848, 8.454], [5.667, 0.284, 10.145], [6.572, 1.39, 10.904], [1.689, 9.894, 7.269], [1.978, 3.761, 7.535], [7.865, 5.06, 12.471], [5.25, 5.572, 10.704], [3.549, 8.567, 5.989], [7.71, 10.076, 7.925], [4.448, 8.491, 13.582], [1.183, 5.232, 11.12], [2.926, 2.761, 8.404], [8.186, 3.61, 5.239], [1.425, 3.113, 6.15], [5.189, 8.145, 9.766], [8.403, 8.486, 11.52], [8.346, 9.658, 12.58], [5.592, 7.143, 11.003], [8.965, 2.721, 12.347], [6.51, 1.251, 12.475], [0.834, 7.95, 11.609], [9.304, 6.249, 5.496], [7.235, 2.443, 5.914], [7.643, 9.903, 6.315], [7.726, 0.898, 5.623], [8.606, 3.857, 9.92], [2.06, 3.919, 11.368], [0.268, 4.088, 5.579], [0.856, 7.983, 5.68], [8.268, 4.829, 23.708], [9.357, 8.098, 20.087], [1.724, 3.076, 23.332], [4.912, 0.905, 17.127], [8.266, 1.329, 23.704], [0.253, 10.077, 21.947], [9.639, 8.326, 22.233], [4.231, 0.792, 20.038], [3.116, 9.858, 18.034], [0.251, 3.078, 21.945], [6.809, 8.169, 15.803], [8.219, 9.478, 15.681], [9.42, 4.904, 20.1], [2.976, 10.084, 21.749], [5.744, 8.514, 17.318], [1.725, 10.077, 23.334], [1.725, 6.575, 23.328], [6.976, 6.576, 23.336], [10.023, 9.95, 18.238], [2.461, 3.396, 19.737], [4.391, 8.329, 22.231], [2.321, 10.095, 19.785], [3.019, 8.329, 23.7], [8.555, 10.095, 19.519], [0.13, 6.666, 19.148], [7.034, 5.475, 18.634], [6.972, 3.076, 23.333], [7.165, 7.48, 11.325], [8.336, 3.224, 19.596], [8.176, 5.036, 16.81], [0.576, 1.328, 23.76], [0.456, 6.742, 14.618], [3.019, 4.826, 23.699], [9.639, 1.327, 22.233], [10.474, 2.659, 15.046], [5.828, 8.33, 23.761], [5.501, 3.076, 21.943], [6.416, 3.02, 19.124], [9.215, 1.453, 20.132], [4.151, 8.424, 20.048], [5.259, 9.949, 18.696], [2.978, 6.578, 21.745], [1.304, 9.344, 15.655], [5.504, 6.578, 21.946], [4.386, 1.326, 22.233], [0.578, 4.83, 23.758], [7.65, 6.414, 15.275], [8.227, 10.077, 21.75], [6.974, 10.077, 23.333], [9.637, 4.827, 22.233], [8.269, 8.327, 23.706], [5.185, 4.53, 18.246], [0.578, 8.324, 23.759], [3.103, 6.763, 19.402], [1.817, 7.535, 15.741], [1.635, 6.903, 17.668], [1.513, 8.147, 19.852], [1.711, 1.543, 19.422], [7.12, 1.928, 15.155], [8.226, 6.577, 21.75], [0.253, 6.576, 21.939], [5.827, 4.827, 23.758], [6.238, 4.176, 16.518], [4.292, 6.248, 17.93], [4.39, 4.827, 22.229], [5.825, 1.326, 23.759], [2.972, 3.072, 21.746], [3.018, 1.328, 23.708], [4.126, 4.814, 20.118], [8.223, 3.08, 21.749], [8.735, 3.236, 17.619], [5.505, 10.078, 21.94], [10.193, 0.839, 12.083], [10.134, 10.251, 16.269], [6.668, 2.026, 17.112], [9.382, 4.339, 15.227], [7.154, 0.431, 18.388], [1.551, 5.18, 19.619], [9.689, 0.936, 14.524], [3.478, 3.293, 18.032], [7.486, 0.29, 14.076], [1.098, 1.841, 16.417], [1.218, 2.846, 13.575], [2.915, 1.347, 17.244], [7.46, 7.016, 19.816], [5.877, 8.956, 14.226], [9.263, 5.967, 13.83], [6.141, 3.518, 13.669], [3.845, 9.873, 12.942], [6.824, 8.906, 19.735], [9.312, 6.44, 17.69]]}, "structure_after_r2SCAN": {"cell_angstrom": [10.5, 10.5, 29.0], "elements": "O O O Si O O Si Si O O O O O O Si O O Si Si O O O Si O O Si Si Si Si O O O Si Si O O O O O O O O O Si O Si O O O O O O Si Si Si O Si O Si O Si O O Si O Si Si O O O O O O O Hf O O O Hf O O O Hf O O O O Hf Hf Hf O Hf Hf Hf O Hf Hf O Hf O Hf Hf O O O Hf Hf O O O O O Hf O O O Hf O O O Hf Hf O Hf O Hf Hf O O O O O O O O O Hf O O O O O O O Sr In In O O O O O In O O In In O In Sr O O O", "tags": "0010101110110011100001100000111101010111100011001100110001111111000011002121222112111212221121211121112122122111121222122221211111122211222212121111111111111111111", "positions_angstrom": [[1.993, 1.491, 8.834], [4.124, 2.274, 7.437], [1.418, 9.317, 12.173], [9.264, 4.665, 5.912], [8.849, 9.185, 10.101], [5.684, 2.677, 5.405], [4.652, 9.669, 9.472], [2.316, 2.808, 12.569], [8.024, 1.113, 10.13], [8.797, 4.752, 7.467], [4.863, 7.564, 12.303], [0.978, 5.67, 9.523], [2.145, 7.383, 7.897], [10.11, 0.345, 8.589], [5.319, 4.19, 9.817], [9.723, 7.673, 11.997], [3.816, 3.658, 9.444], [0.971, 0.713, 7.826], [4.201, 2.12, 5.831], [4.209, 0.537, 5.469], [8.827, 8.846, 5.922], [3.729, 3.053, 13.16], [8.632, 10.458, 9.148], [0.707, 1.694, 6.543], [6.186, 9.282, 5.902], [2.077, 8.446, 6.664], [9.853, 7.606, 6.232], [4.667, 9.713, 6.29], [2.75, 10.257, 11.783], [1.685, 6.574, 11.844], [6.01, 2.924, 10.615], [6.426, 4.595, 8.7], [0.854, 7.152, 8.861], [8.82, 4.046, 11.533], [7.365, 2.613, 7.536], [3.373, 7.8, 14.464], [4.688, 10.034, 7.878], [3.233, 9.873, 10.272], [10.143, 5.024, 11.662], [0.805, 8.24, 10.025], [2.161, 1.268, 11.852], [10.065, 7.369, 7.858], [2.804, 2.816, 5.258], [7.881, 3.848, 8.454], [5.643, 0.258, 10.12], [6.527, 1.373, 10.865], [1.689, 9.894, 7.269], [1.978, 3.761, 7.535], [7.74, 4.99, 12.278], [5.167, 5.561, 10.696], [3.549, 8.567, 5.989], [7.71, 10.076, 7.925], [4.446, 8.54, 13.554], [1.132, 5.22, 11.088], [2.926, 2.761, 8.404], [8.186, 3.61, 5.239], [1.425, 3.113, 6.15], [5.103, 8.122, 9.719], [8.324, 8.424, 11.44], [8.06, 9.513, 12.524], [5.573, 7.134, 10.943], [9.13, 2.765, 12.472], [6.525, 1.295, 12.43], [0.821, 7.915, 11.617], [9.304, 6.249, 5.496], [7.235, 2.443, 5.914], [7.643, 9.903, 6.315], [7.726, 0.898, 5.623], [8.614, 3.691, 9.905], [1.943, 3.87, 11.331], [0.268, 4.088, 5.579], [0.856, 7.983, 5.68], [7.489, 5.058, 23.243], [8.591, 8.334, 19.634], [0.945, 3.305, 22.867], [4.234, 1.142, 16.756], [7.487, 1.558, 23.239], [-0.526, 10.306, 21.482], [8.86, 8.555, 21.768], [3.508, 1.172, 19.636], [2.322, 10.12, 17.72], [-0.528, 3.307, 21.48], [6.634, 8.183, 16.026], [7.952, 9.61, 15.984], [8.483, 5.172, 19.608], [2.197, 10.313, 21.284], [5.084, 8.884, 16.965], [0.946, 10.306, 22.869], [0.946, 6.804, 22.863], [6.197, 6.805, 22.871], [9.716, 10.294, 18.187], [1.772, 3.616, 19.256], [3.612, 8.558, 21.765], [1.277, 10.351, 19.33], [2.24, 8.558, 23.235], [7.86, 10.318, 19.107], [-0.653, 6.871, 18.788], [6.024, 6.188, 17.7], [6.193, 3.305, 22.868], [7.189, 7.362, 11.054], [7.571, 3.372, 19.182], [7.52, 5.168, 16.391], [-0.203, 1.557, 23.295], [0.362, 6.636, 14.429], [2.24, 5.055, 23.234], [8.86, 1.556, 21.768], [9.799, 2.642, 14.531], [5.049, 8.559, 23.296], [4.722, 3.305, 21.477], [5.682, 3.58, 18.625], [8.526, 1.651, 19.724], [3.472, 8.566, 19.59], [4.496, 10.221, 18.402], [2.198, 6.807, 21.279], [1.002, 9.297, 15.308], [4.724, 6.807, 21.481], [3.607, 1.555, 21.768], [-0.201, 5.058, 23.293], [7.264, 6.548, 14.858], [7.448, 10.306, 21.284], [6.195, 10.306, 22.868], [8.858, 5.056, 21.768], [7.49, 8.556, 23.241], [4.364, 4.887, 17.595], [-0.201, 8.553, 23.294], [2.306, 7.01, 18.995], [1.649, 7.524, 15.568], [0.769, 7.168, 17.398], [0.745, 8.305, 19.578], [0.93, 1.863, 19.011], [7.092, 2.007, 15.015], [7.446, 6.806, 21.285], [-0.526, 6.805, 21.474], [5.048, 5.056, 23.292], [5.597, 4.309, 15.988], [3.211, 6.497, 17.22], [3.611, 5.056, 21.763], [5.046, 1.555, 23.294], [2.193, 3.301, 21.28], [2.239, 1.557, 23.243], [3.43, 5.153, 19.556], [7.444, 3.309, 21.284], [8.086, 3.487, 17.308], [4.726, 10.307, 21.475], [10.036, 0.638, 11.904], [9.99, 10.308, 16.112], [5.989, 2.234, 16.717], [8.915, 4.41, 15.0], [6.404, 0.861, 18.235], [0.752, 5.342, 19.247], [9.39, 0.698, 14.187], [2.748, 3.555, 17.486], [7.28, 0.197, 14.083], [0.32, 1.848, 16.102], [1.06, 2.855, 13.588], [2.248, 1.58, 16.81], [6.705, 7.206, 19.371], [5.824, 9.0, 14.298], [9.055, 6.083, 13.696], [5.967, 3.577, 13.459], [3.875, 9.928, 12.861], [6.13, 9.136, 19.304], [8.411, 6.82, 17.308]]}, "run_times": ["melt and quench of 2 cells with the learned potential PET-MAD, 64 runs (163 atoms): 2,027 to 4,912 s each on 4 vCPUs (AMD EPYC, Intel Xeon).", "r²SCAN relaxation, 127 runs (163 atoms): 136 to 1,043 s each on 16 vCPUs (AMD EPYC, Intel Xeon).", "HSE06 single point, 4 runs (163 atoms): 420 to 833 s each on 16 vCPUs (AMD EPYC, Intel Xeon)."]}